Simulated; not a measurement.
{"title": "A matched pair for the selective deposition of Mo: MoOCl₄, with no inhibitor, on Mo(110) and on aminated cristobalite", "precursor": "MoOCl₄ [tetrachlorooxomolybdenum]", "co-reactant": "H₂ [hydrogen]", "series": ["Selective deposition: each precursor, with no inhibitor, on two surfaces. The first is bare Mo(110), and the second is α-cristobalite SiO₂(101) with 4.9 NH₂ per nm²", "Selective deposition: MoOCl₄ [tetrachlorooxomolybdenum], with no inhibitor, on two surfaces. The first is bare Mo(110), and the second is each member in turn"], "method": "Plane-wave PAW DFT, on periodic slabs. Learned potentials quenched any glass and proposed the poses and paths, and r²SCAN+rVV10 refined the lowest, so it gives the structures, bond lengths and charges. The other functionals' energies are single points on those structures, with hybrids only where the slab has a gap. A lower pose or path may exist, and only a few sorts of first reaction were searched.", "known_errors": "Such calculations failed our test of whether they predict a measured selectivity. A kinetic rule, which we fixed beforehand, turned their energies into a call of growth on one surface, on the other, or with no selectivity. It was right for 22 of 50 published cases (44%), where always saying “no selectivity” is right for 25. Of the 25 selective cases it got 6 and had 3 backwards, and it called 9 of the other 25 selective. Where all the functionals agreed it was right for 19 of 38. On 24 further cases it got 11, as does that same guess. This tests the slabs, the energies and that rule together, and says nothing of any one energy's accuracy. The simpler comparisons of rates that are given here weren't tested themselves, and neither they nor the methods' agreement should be read as a forecast of whether or where a film grows. Each surface is one small, ideal patch, which is taken to stay as it is. A rate is that of the most reactive site that was found, however scarce, so a face with few such sites can seem as reactive as one with many. Steps, grain boundaries, dirt, later reactions, the precursor's decomposition in the gas and the growth of nuclei are left out, so a ratio of first steps' rates isn't a film's selectivity. This method's transition states missed our check against measurements: r²SCAN+rVV10 put 18 of 19, mostly of small molecules on silicon and metals, lower against the gas than experiments do, and was off by 0.38 eV on average (76% of their mean size, or 3.7 decades in a rate at 250 °C), and rev-vdW-DF2 by 0.30 eV (59%). A second check judged r²SCAN+rVV10's mean errors by pass marks that we fixed beforehand. Its measurements are mostly of small molecules, and its desorptions mostly of weakly bound ones, near 200 K. The 55 free-energy barriers to desorption from metals were 22% off, mostly too high, which passes, but is no better than guessing one value for all (rev-vdW-DF2 was 30% off, mostly too low, and misses). Without Au and Ag r²SCAN+rVV10's error is 32%, which would miss. The 31 on bare oxides and graphite were 18% off, which passes (rev-vdW-DF2 was 29% off, and misses). The 20 prefactors of desorption were 1.5 decades off, mostly too high, which only just passes, but is no better than guessing one value for all. The 16 free-energy barriers to a first reaction on metals were 26% off, mostly too low, which misses (rev-vdW-DF2 was 26% off, mostly too low, and misses). The 14 free-energy barriers to a layer's decomposition on metals were 51% off, mostly too high, which misses, and is no better than guessing one value for all (rev-vdW-DF2 was 50% off, and misses). The worst was four times too high, in a perfect layer that left its fragments no free site, and 3 more layers gave no value. The 10 chances that a precursor reacts at a collision were 4.2 decades off, too high in 8, which misses, and is no better than guessing one value for all (rev-vdW-DF2 was 4.0 decades off, too high in 8, and misses). About half of those references are our estimates from the dose that saturates a face, whereas the calculation is for its best site. The 12 chances that H₂ or CH₄ reacts at a collision with a metal were 1.6 decades off, too high in 12, which passes (rev-vdW-DF2 was 1.0 decades off, too high in 10, and passes). The 43 full layers' densities were 27% off, which misses. On metals the outcome was right for 42 of 43 molecules that react on heating, and 18 of 27 that leave whole, which misses. Another 5 of its slowest cases hadn't ended. No rate was checked for a precursor of Mo, Ru or Hf, on a native oxide, or for any precursor on a layer. The aminated cristobalite slab isn't in its lowest form. The values here count from the slab as it was prepared, unless they say otherwise. We didn't test whether a state has taken a lower form.", "definitions": "Energies are electronic ones, in eV, with no zero-point term. A binding energy, a top and a reaction energy count from the surface and the molecule apart, and are negative where they lie lower. A reaction's top is its highest saddle, or what stands in for one, and its products may lie higher still. Its barrier is that top above the whole molecule's bound state, as it's given. No barrier was searched between that state and the gas or a path's start, so the desorption barrier is taken as the binding's size. A reaction's values are those of the site where its path was followed, and its product may lie lower at another. A table of the fastest reaction's rates takes each method's own fastest at each temperature. A star marks what is bound to the surface, and ·H a molecule or ligand that has taken up a hydrogen.", "rates": {"about": "Rates are by transition-state theory, from each named method's energies on r²SCAN+rVV10's structures, with a value for each temperature. The spread is the range of the methods' logarithms. rev-vdW-DF2 and optB88-vdW are close kin, so their agreement shows little. Gases are ideal, with their translation, rigid rotation, symmetry number and spin. Calculated vibrations are r²SCAN+rVV10's harmonic ones, of the whole molecule and of the surface's light atoms that it engages. A small imaginary one counts as real, and any under 50 cm⁻¹ is raised to that. Estimated vibrations come from a rule of ours, which turns a gas's rigid motions into soft vibrations and is fitted to calculated ones, so their prefactors are only typical ones. On 919 calculated states, most of them outside that fit, it misses the free energy's thermal part by 12% on average (about 13-fold in a rate at 280 °C), and by far more with bulky ligands, so it's shifted to match a like calculated state where there is one. Every site is taken to cover 0.2 nm², to match the calculated one, to ignore its neighbours and to trap each molecule that strikes it while it's empty. Desorption follows from that by detailed balance. “At once” marks a constant over kT/h, about 10¹³ s⁻¹, where this theory fails and no spread is given. A reaction's rate is how fast an unreacted site is converted for good, if that were its only reaction. A product can fall back until its by-product leaves, or until a further step uses it up, which is assumed to take a second. Only the time that a site spends unreacted is counted, so a rate can exceed that step's. An H atom that splits off an arriving molecule on a metal is assumed not to return. The rate includes the wait for a molecule, so it can't exceed the collisions, and methods that all reach that limit may still differ on the barrier. Tunnelling, other conformers and a weakly bound molecule's free gliding are left out, so the spread isn't the whole error. These are single steps on an ideal face, and not rates of growth.", "celsius": [250, 400, 550], "pressures_Pa": {"precursor": 10, "co-reactant": 100}}, "surfaces": {"Mo(110)": {"is": "bare Mo(110)", "work_function_eV": {"r²SCAN+rVV10": 4.74}}, "aminated cristobalite": {"is": "α-cristobalite SiO₂(101) with 4.9 NH₂ per nm²", "note": "Its top sheet keeps the crystal's tilts. In r²SCAN+rVV10 another pattern of tilts is lower, by 9 meV for each NH₂.", "slab's_band_edges_from_the_vacuum_eV": {"r²SCAN+rVV10": {"highest_filled": -5.94, "lowest_empty": -0.5}, "HSE06-D3(BJ)": {"highest_filled": -6.7, "lowest_empty": -0.61}}}}, "precursor_on_the_clean_surfaces": {"Mo(110)": {"cell": "1.12 nm², 64 atoms before the gas, 3×3 k-points and 540 eV", "doubts": ["Some of these results are doubtful; see the notes after them."], "whole_molecule": "No adsorbed state in which it stays whole is given.", "fastest_reaction_by_r²SCAN+rVV10_at_400_C": {"equation": "MoOCl₄ → MoOCl₃* + Cl*", "doubts": ["Some of these results are doubtful; see the notes after them."], "sort": "scission of its Mo–Cl bond", "bader_charge_of_the_gas's_atoms_at_its_end_e": -2.13, "reaction_energy_eV": {"r²SCAN+rVV10": -7.1, "rev-vdW-DF2": -6.48, "optB88-vdW": -6.42, "spread": "0.68 eV (10%)"}, "vibrations": "calculated", "notes_on_the_results": {"doubts": ["No barrier was found on the path to its product, so its rate is an upper limit."]}}, "log10_rate_of_the_fastest_reaction_per_site_per_second": {"r²SCAN+rVV10": [4.2, 4.1, 4.1], "rev-vdW-DF2": [4.2, 4.1, 4.1], "optB88-vdW": [4.2, 4.1, 4.1], "spread": [0.0, 0.0, 0.0]}, "other_reactions": [{"equation": "MoOCl₄ → MoCl₄* + O*", "doubts": ["Some of these results are doubtful; see the notes after them."], "r²SCAN+rVV10": {"top_eV": -6.28, "reaction_energy_eV": -8.04}, "notes_on_the_results": {"doubts": ["Its saddle is DFT's version of a proposed path's top, and wasn't joined to the reactants and the product, so a higher one may lie on the way.", "Its reaction energy is that of a lower form of the product, to which no way was calculated."]}}], "notes_on_the_results": {"doubts": ["No bound state of the whole molecule was found.", "The search for poses also met a reacted state (MoOCl₄ → MoOCl* + Cl* + Cl* + Cl*) at about -8.4 eV in r²SCAN+rVV10, below the bound molecule and every product on the surface that is given. No path to it is given, so the molecule may be held more firmly than these values and rates suggest."]}}, "aminated cristobalite": {"cell": "1.63 nm², 120 atoms before the gas, 1×1 k-points and 540 eV", "whole_molecule": {"held_by": "1 bond between its Mo and the face's N", "shortest_distances_Å": {"its Mo to the face's N": 2.46}, "bader_charge_of_the_bound_molecule_e": -0.13, "binding_energy_eV": {"r²SCAN+rVV10": -1.28, "rev-vdW-DF2": -1.08, "optB88-vdW": -1.32, "HSE06-D3(BJ)": -1.37, "spread": "0.29 eV (23%)"}, "vibrations": "calculated", "desorption": {"log10_prefactor_per_second_at_400_C": 17.4, "log10_rate_constant_per_second": {"r²SCAN+rVV10": [6.5, 8.9, 10.5], "rev-vdW-DF2": [8.3, 10.4, 11.6], "optB88-vdW": [6.0, 8.6, 10.2], "HSE06-D3(BJ)": [5.6, 8.3, 9.9], "spread": [2.7, 2.1, 1.7]}}}, "fastest_reaction_by_r²SCAN+rVV10_at_400_C": {"equation": "N–H* + MoOCl₄ → N–MoOCl₃* + HCl", "sort": "exchange of its Cl with the face's N–H", "lengths_at_its_top_Å": {"N–H, parting": 2.99, "Mo–Cl, parting": 3.0, "Mo–N, forming": 1.95}, "barrier_eV": {"r²SCAN+rVV10": 0.77, "rev-vdW-DF2": 0.7, "optB88-vdW": 0.76, "HSE06-D3(BJ)": 0.74, "spread": "0.07 eV (9%)"}, "top_eV": {"r²SCAN+rVV10": -0.5, "rev-vdW-DF2": -0.38, "optB88-vdW": -0.57, "HSE06-D3(BJ)": -0.63, "spread": "0.25 eV (50%)"}, "reaction_energy_with_the_by_product_in_the_gas_eV": {"r²SCAN+rVV10": -0.35, "rev-vdW-DF2": -0.23, "optB88-vdW": -0.42, "HSE06-D3(BJ)": -0.55, "spread": "0.32 eV (91%)"}, "desorption_barrier_of_the_by_product_eV": {"r²SCAN+rVV10": 0.98, "rev-vdW-DF2": 0.92, "optB88-vdW": 0.94, "HSE06-D3(BJ)": 1.03, "spread": "0.11 eV (11%)"}, "vibrations": "calculated", "log10_prefactor_per_second_at_400_C": 12.1, "notes_on_the_results": {"doubts": ["At its path's end the HCl has given its proton to another atom, so its desorption energy includes its forming again."]}}, "log10_rate_of_the_fastest_reaction_per_site_per_second": {"r²SCAN+rVV10": [2.7, 1.8, 1.2], "rev-vdW-DF2": [1.6, 0.9, 0.5], "optB88-vdW": [3.3, 2.3, 1.6], "HSE06-D3(BJ)": [3.7, 2.7, 2.0], "spread": [2.1, 1.8, 1.5]}, "other_reactions": [{"equation": "N–H* + MoOCl₄ → N–MoCl₄(OH)*", "doubts": ["Some of these results are doubtful; see the notes after them."], "r²SCAN+rVV10": {"top_eV": 0.23, "reaction_energy_eV": -0.46}, "notes_on_the_results": {"doubts": ["At 400 °C its product mostly falls back.", "Its saddle is very loose, or another motion's.", "Its reaction energy is that of a lower form of the product, to which no way was calculated."]}}]}}, "co_reactant_on_the_clean_surface": {"Mo(110)": {"cell": "1.12 nm², 64 atoms before the gas, 3×3 k-points and 510 eV", "whole_molecule": {"held_by": "2 bonds between its H and the face's Mo", "shortest_distances_Å": {"its H to the face's Mo": 1.88}, "its_most_stretched_bond": "H–H, by 17%", "bader_charge_of_the_bound_molecule_e": -0.17, "binding_energy_eV": {"r²SCAN+rVV10": -0.5, "rev-vdW-DF2": -0.4, "optB88-vdW": -0.35, "spread": "0.15 eV (30%)"}, "vibrations": "calculated", "desorption": {"log10_prefactor_per_second_at_400_C": 14.4, "log10_rate_constant_per_second": {"r²SCAN+rVV10": [10.2, 11.2, 11.7], "rev-vdW-DF2": [11.1, 11.9, 12.3], "optB88-vdW": [11.6, 12.3, 12.6], "spread": [1.4, 1.1, 0.9]}}}, "fastest_reaction_by_r²SCAN+rVV10_at_400_C": {"equation": "H₂ → H* + H*", "doubts": ["Some of these results are doubtful; see the notes after them."], "sort": "scission of its H–H bond", "lengths_at_its_top_Å": {"H–H, parting": 1.06}, "bader_charge_of_the_gas's_atoms_at_its_end_e": -0.98, "barrier_eV": {"r²SCAN+rVV10": 0.05, "rev-vdW-DF2": 0.07, "optB88-vdW": 0.08, "spread": "0.03 eV"}, "top_eV": {"r²SCAN+rVV10": -0.45, "rev-vdW-DF2": -0.34, "optB88-vdW": -0.27, "spread": "0.18 eV (40%)"}, "reaction_energy_eV": {"r²SCAN+rVV10": -1.62, "rev-vdW-DF2": -1.41, "optB88-vdW": -1.33, "spread": "0.29 eV (18%)"}, "vibrations": "calculated", "log10_prefactor_per_second_at_400_C": 13.0, "notes_on_the_results": {"doubts": ["By r²SCAN+rVV10 at 400 °C its H could return within a second, so its rate holds only if that H is carried off."]}}, "log10_rate_of_the_fastest_reaction_per_site_per_second": {"r²SCAN+rVV10": [6.2, 6.2, 6.1], "rev-vdW-DF2": [6.2, 6.1, 6.0], "optB88-vdW": [6.2, 6.0, 5.9], "spread": [0.0, 0.2, 0.2]}}}, "comparison": {"about": "These are calculated steps on ideal slabs, and no forecast of whether or where a film grows, even where the methods agree. A rule that we built on such steps called 22 of 50 published cases of selective deposition rightly (44%), where always saying “no selectivity” gets 25. What follows comes from the same states as the rates above. The precursor's uptake is how often an empty site gains it for at least a second. Where the bound molecule stays that long, every collision is assumed to count, less any that a calculated saddle before that state turns back. Otherwise it's the collisions times the chance of its likeliest reaction that leaves its central atom there. It has a range where a product can fall back or carry that atom off, or where the whole molecule, if it ignored its neighbours, would fill most sites but leaves within a second, as the further step that uses that state up takes a second or no time. Where r²SCAN+rVV10 has a by-product leave within that second, its calculated exit is the further step, and gives no range.", "log10_of_the_precursor's_uptake_on_Mo(110)_over_that_on_aminated cristobalite": {"r²SCAN+rVV10": [1.4, 2.3, 2.8], "rev-vdW-DF2": [2.6, 3.2, 3.6], "optB88-vdW": [0.9, 1.8, 2.4], "spread": [1.7, 1.4, 1.2]}, "at_400_C": "By r²SCAN+rVV10, on Mo(110) the precursor is taken up by reacting (MoOCl₄ → MoOCl₃* + Cl*), at about 10^4 s⁻¹. On Mo(110) DFT didn't search for a barrier on the way to that path's start, so the rate may be too high. On aminated cristobalite the precursor is taken up by reacting (N–H* + MoOCl₄ → N–MoOCl₃* + HCl), at about 10^2 s⁻¹. Its calculated uptake is at least tenfold faster on Mo(110) by all 3 methods. It's over 1 s⁻¹ on both by all 3 methods."}, "run_times": {"about": "Measured hours of all the calculations that this pair draws on, most of which other records share. A card is a GPU.", "programs": ["dft", "dft", "PET-MAD-S 1.6.0", "simple-dftd3 1.7"], "r²SCAN+rVV10": {"core_hours": 431.5, "card_hours": 0.03}, "rev-vdW-DF2": {"core_hours": 15.96}, "optB88-vdW": {"core_hours": 18.1}, "HSE06-D3(BJ)": {"core_hours": 18.3}, "ωB97M-V": {"core_hours": 16.75}, "searches, and other runs": {"core_hours": 91.79, "card_hours": 0.07}}}